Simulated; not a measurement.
{"formula": "SrCu2Sn2", "space_group": "C2/m", "property": "electron–phonon coupling and superconductivity", "method": {"name": "Harmonic phonons and their coupling to the electrons by linear response in PBEsol, with spin–orbit coupling, and then the isotropic Eliashberg equations, with an assumed μ* of 0.13, the conventional value (arXiv:cond-mat/9604124), which we take at the phonons' root mean square energy", "program": "dft", "known_error": "In our tests on 11 heavy superconductors it gave 0.4 to 3.4 times the measured transition temperatures, and typically 0.8 times."}, "notes": ["The mesh of phonons stands for a supercell 11 Å wide. The electrons' smearing of 0.4 eV, with which the phonons were calculated, can hide a weak charge-density wave. For the sums over the Fermi surface, the phonons and their coupling were interpolated onto a much denser mesh.", "A transition temperature of zero means that none was found down to 0.1 K.", "It's in PBEsol since we don't run r²SCAN's linear response with spin–orbit coupling."], "caution": "Some of these results are doubtful; see the notes after them.", "values": {"electron_phonon_coupling_lambda": 0.36, "lambda_by_the_element_that_moves": {"Sr": 0.08, "Cu": 0.11, "Sn": 0.17}, "three_lowest_branches_share_of_lambda_percent": 39, "most_strongly_coupled_share_of_the_zone_that_gives_half_of_lambda_percent": 46, "superconducting_temperature_K": 0.0, "superconducting_temperature_at_other_mu_star_K": {"0.10": 0.23, "0.16": 0}, "superconducting_temperature_anisotropic_K": 0.0, "sommerfeld_coefficient_with_phonon_enhancement_mJ_per_K2_per_mol_of_formula_units": 6.1, "states_of_both_spins_at_fermi_level_per_eV_per_atom": 0.38, "plasma_energy_eV": 4.9, "root_mean_square_fermi_speed_1e6_m_per_s": 0.72, "coupling_weighted_logarithmic_mean_phonon_energy_meV": 11, "coupling_weighted_root_mean_square_phonon_energy_meV": 13, "lambda_times_mean_square_phonon_energy_meV2": 60, "phonon_energy_below_which_half_of_lambda_lies_meV": 11, "highest_phonon_energy_meV": 27}, "structure": {"cell": {"a": 11.261, "b": 4.305, "c": 4.846, "beta": 107.93}, "sites": [["Sr", "2a", 0, 0, 0], ["Cu", "4i", 0.2592, 0, 0.862], ["Sn", "4i", 0.3533, 0, 0.4262]], "relaxed_in": "r²SCAN", "starting_structure": "a calculated one from the Materials Project"}, "ground_state": {"method": "r²SCAN", "program": "dft", "energy_above_hull_meV_per_atom": 0, "magnetic_order": "none"}, "notes_on_the_results": {"notes": ["The values aren't for the structure given, but for the one to which it relaxes again in PBEsol without spin–orbit coupling, where its volume is 2.8% smaller.", "With an eighth of the points on the mesh for the Fermi surface, λ comes out within 1%. The full mesh's density of states is within 3% of the converged one. The phonons' own mesh wasn't refined. The phonons were calculated directly at none of the wavevectors that would double the primitive cell, so an instability there could be missed.", "The remaining notes are on the crystal's structure and ground state.", "Learned potentials relaxed some other structures of this formula and put them higher, and DFT didn't calculate them, so one may still be lower."]}, "run_times": {"this_property": ["PBEsol single point, 2 runs (5 atoms): 4 s (100 k-points) and 15 s (800 k-points) on 4 vCPUs (AMD EPYC).", "PBEsol relaxation (5 atoms, 360 k-points, 5 steps): 13 s on 4 vCPUs (AMD EPYC).", "PBEsol+SOC DFPT electron–phonon coupling with its ground state, Boltzmann resistivity and Eliashberg equations (5 atoms, 405 k-points, 15-point q-mesh, 7,680-point fine k- and q-mesh): 2.8 h on 60 vCPUs (Intel Xeon).", "Together these used 169 vCPU-hours."]}}